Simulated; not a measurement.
{"formula": "ZrPt6In", "space_group": "P4/mmm", "property": "optical response and colour of a metal", "method": {"name": "r²SCAN", "program": "dft", "known_error": "In our tests on 21 metals, its reflectance near 633 nm missed the measured one by 4 percentage points in the median, but by 19 to 28 in copper, TiN and AuAl₂, and in an earlier test by 38 in VN."}, "notes": ["The spectrum is that of independent particles, without local fields or spin–orbit coupling. The free electrons' damping isn't calculated, but taken as 0.1 eV. The transitions between bands are smeared by 0.1 eV, and their lifetimes, which would smooth peaks and dips, are left out.", "A reflectance is a flat surface's at normal incidence, and the colour is that of its mirror reflection in daylight. They and ε are means over polarisations. The film is free-standing and has that mean ε, and the sunlight is AM1.5G. The sphere is far smaller than the wavelength, and a value for a range is a mean over photon energy.", "The lowest plasmon is taken as the first energy at which ε₁ rises through zero with an ε₂ under 2, or under 5 if that zero is sharp. The strongest peak of energy loss can lie far higher. Over 8 eV ε₁ often grazes zero, so the plasmon can be many eV wide, and another zero could have counted. Its energy hasn't been tested against measurement."], "structure": {"cell": {"a": 4.022, "c": 8.019}, "sites": [["Zr", "1a", 0, 0, 0], ["Pt", "1c", 0.5, 0.5, 0], ["Pt", "1d", 0.5, 0.5, 0.5], ["Pt", "4i", 0, 0.5, 0.2459], ["In", "1b", 0, 0, 0.5]], "relaxed_in": "r²SCAN", "starting_structure": "a calculated one from the Alexandria database"}, "values": {"unscreened_plasma_energy_of_free_electrons_eV": 3.67, "least_unscreened_plasma_energy_over_polarisations_eV": 3.59, "polarisation_of_plasmon_and_onset": "none, as they are those of the mean ε", "lowest_plasmon_eV": 20.59, "interband_onset_eV": null, "reflectance_percent": {"450 nm": 63, "550 nm": 57, "633 nm": 60, "650 nm": 60}, "permittivity_at_633_nm": {"ε1": 4.2, "ε2": 33}, "interband_ε2": {"0.5 eV": 17, "0.75 eV": 23, "1 eV": 31, "1.25 eV": 30, "1.5 eV": 38, "2 eV": 31, "3 eV": 20, "5 eV": 9.0}, "colour_CIELAB": {"L*": 81, "a*": 3, "b*": -4, "C*": 5}, "sunlight_absorbed_by_an_opaque_piece_percent": 42, "daylight_through_a_10_nm_film_percent": 14, "width_of_hyperbolic_range_eV": 0.0, "absorption_of_a_small_sphere_in_water_um2_per_um3": {"400 to 700 nm": 9.2, "700 to 1350 nm": 2.8}, "mean_interband_ε2_from_800_to_2500_nm": 28}, "ground_state": {"method": "r²SCAN", "program": "dft", "energy_above_hull_meV_per_atom": 0, "magnetic_order": "none"}, "notes_on_the_results": {"notes": ["The free electrons' plasma energy is 3.67 eV (3.7 across c and 3.6 along c). The mean ε₁ first rises through zero at 0.55 eV, but with an ε₂ of 25 that is too damped to count as a plasmon. The lowest zero that is sharp, or has little loss, is the plasmon at 20.59 eV.", "Up to 8 eV, the mean ε₂ of the transitions between bands has a local peak of 40 at 1.6 eV. It is already over 1 at 0.3 eV, the lowest energy that is looked at, so no onset is given. A clear window, in which it stays under 1 just above the plasmon, is looked for only where the plasmon lies under 5 eV.", "The absorption of a small sphere of it in water has no strong, clear peak between 0.5 and 5 eV, but rises to 61 μm² per μm³ by 5 eV. The sphere's plasmon needs ε₁ near −3.5 and a small ε₂.", "From 4.11 eV to 4.36 eV, ε₁ is negative for one polarisation and positive for another, and that is the widest of several such stretches. But to count as hyperbolic it has to be larger in size than ε₂ in both, and no such range is 0.05 eV wide. Within that stretch it comes nearest at 4.24 eV, where ε is −2.6 + 12i across c and 1.1 + 13i along c."]}, "run_times": {"this_property": ["r²SCAN single point with independent-particle optics (8 atoms, 486 k-points, 142 bands, k·p interpolation between the k-points): 60 s on 4 vCPUs (AMD EPYC)."]}}